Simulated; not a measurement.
{"formula": "Rb2Hg2Te2Se", "space_group": "C2/m", "property": "band gap", "method": {"name": "HSE06, without phonons or spin–orbit coupling, but for the values that name the coupling", "program": "dft", "known_error": "In our tests on 150 semiconductors to which it gave 1 to 4 eV, HSE06 missed the measured gap by 0.3 eV on average, and was up to about 1 eV too narrow in ionic ones."}, "notes": ["The change that spin–orbit coupling makes to the gap is from HSE06 made self-consistent with it.", "In our tests on 16 gaps under 4 eV, HSE06 with the coupling was 0.2 eV narrower than measured on average, and it can be 1 eV narrower in an ionic crystal.", "Coordinates of k are in the reciprocal axes of the conventional cell."], "values": {"band_gap_eV": 1.08, "gap_type": "indirect", "valence_top_at": "Γ", "conduction_bottom_at": "zone-boundary point k = (1, 0, 0)", "least_direct_gap_eV": 1.37, "least_direct_gap_at": "Γ", "band_gap_with_spin_orbit_eV": 0.91, "least_direct_gap_with_spin_orbit_eV": 1.18}, "structure": {"cell": {"a": 15.515, "b": 4.642, "c": 8.742, "beta": 126.49}, "sites": [["Rb", "4i", 0.4456, 0, 0.2037], ["Hg", "4i", 0.2008, 0, 0.3008], ["Te", "4i", 0.1766, 0, 0.6288], ["Se", "2a", 0, 0, 0]], "relaxed_in": "r²SCAN+rVV10", "starting_structure": "a calculated one from the Alexandria database"}, "ground_state": {"method": "r²SCAN+rVV10", "program": "dft", "energy_above_hull_meV_per_atom": 41, "band_gap_eV": 0.61, "band_gap_with_spin_orbit_eV": 0.51, "magnetic_order": "none"}, "run_times": {"this_property": ["HSE06 single point with band energies, 2 runs (7 atoms): 18 s (24 k-points, bands at 1 k-point) and 41 s (72 k-points, bands at 7 k-points) on 16 vCPUs (Intel Xeon).", "HSE06+SOC single point with band energies (7 atoms, 24 k-points, bands at 1 k-point): 2.1 min on 16 vCPUs (Intel Xeon).", "Together these used 49 vCPU-minutes."]}}